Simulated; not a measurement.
{"formula": "HfTiO4", "space_group": "P-1", "property": "point defect", "of": {"defect": "interstitial Hf"}, "method": {"name": "DD-RSH-CAM supercell at one k-point, with the atoms relaxed from where r²SCAN left them after a search in PBEsol, and corrected for its size, with r²SCAN's changes of energy in a larger supercell of 192 atoms", "program": "VASP 6.6.1, with our DFT code for the band gap and the permittivities, and pydefect 0.10.1 for the correction", "known_error": "This sort of defect wasn't checked systematically, but donors' levels deeper than 0.1 eV were 0.4 eV from measured ones on average, and anion vacancies' 0.2 eV; those tests had no larger supercell and no relaxation in the hybrid."}, "notes": ["Charges from +4 to +2 were calculated, in a supercell of 96 atoms whose images lie 10.7 Å apart. There, at one mean-value k-point, away from Γ, VASP relaxed 25 defect structures with PBEsol, and then, with r²SCAN, the best at each charge that the defect held. A relaxation stops, often at its first step in the second functional, once it is predicted to gain under 4 meV more in the first or 8 meV in the second, and that gain is counted. One that runs out of steps may have up to 50 meV left. The size correction (after Kumagai and Oba) uses a static permittivity of 18 to 30 by axis.", "Where Hf has a partly filled d or f shell, its levels are less sure, since its starting structures and spins come from semilocal functionals, and a hybrid too can misplace such a shell.", "Each charge's spin was chosen at a k-point that splits degenerate levels, and in PBEsol unless another came close there, so a higher one may be the true one. Only its likeliest places were calculated, so a lower one may have been missed. Only the nearest neighbours are listed, so longer bonds may be left out.", "The remaining notes are on the crystal's structure and ground state.", "In a wide-gap oxide of Ti, V, Nb, Ta, Mo or W, the gap in r²SCAN is typically 0 to 15% below the measured edge of absorption, by our tests."], "caution": "Some of these results are doubtful; see the notes after them.", "values": {"host_band_gap_eV": 6.06, "stable_charges": null, "transition_levels": [{"charges": "+4/+3", "above_valence_band_eV": 3.46, "below_conduction_band_eV": 2.59}, {"charges": "+3/+2", "above_valence_band_eV": 5.34, "below_conduction_band_eV": 0.72}, {"charges": "+2/+1", "above_valence_band_eV": null, "below_conduction_band_eV": null}, {"charges": "+1/0", "above_valence_band_eV": null, "below_conduction_band_eV": null}], "capture_of_a_carrier": {"charge_before": 3, "captures": "hole", "zero_phonon_line_eV": 3.46, "relaxation_energy_eV": 1.15, "mean_phonon_energy_meV": 78, "huang_rhys_factor": 14.8, "classical_barrier_to_nonradiative_capture_eV": 1.16, "emission_peak_if_radiative_eV": 2.31, "emission_width_at_300_K_eV": 0.74}}, "structure": {"cell": {"a": 4.88, "b": 5.021, "c": 5.354, "alpha": 94.65, "beta": 92.22, "gamma": 94.22}, "sites": [["Hf", "2i", 0.0248, 0.2801, 0.2184], ["Ti", "2i", 0.473, 0.2427, 0.6911], ["O", "2i", 0.218, 0.0831, 0.8826], ["O", "2i", 0.2474, 0.5915, 0.0779], ["O", "2i", 0.2557, 0.524, 0.5628], ["O", "2i", 0.291, 0.0434, 0.3849]], "relaxed_in": "r²SCAN", "starting_structure": "an ordered model of a disordered alloy, made by putting other elements into a structure from the Materials Project or the Crystallography Open Database and relaxing it with the learned potential PET-OMat"}, "ground_state": {"method": "r²SCAN", "program": "our DFT code", "energy_above_hull_meV_per_atom": 16, "magnetic_order": "none"}, "notes_on_the_results": {"notes": ["VASP then relaxed the perfect cell and three of the defect's structures in DD-RSH-CAM, on the same lattice. The perfect cell's atoms moved by up to 0.05 Å, which gained 0.22 eV, and the defect's structures were given the same moves beforehand. The valence-band top is the perfect cell's highest level, moved by r²SCAN's step from its k-point to the true top. The gap of 6.06 eV is DD-RSH-CAM's by our DFT code on r²SCAN's structure, plus the 0.07 eV by which relaxing widened it at the cell's k-point. These values leave out spin–orbit coupling, which hardly changes the ground state's gap. DD-RSH-CAM's share of exact exchange falls from 100% at short range to 19% at long range, which is the inverse of the crystal's electronic permittivity, and is half way between at 0.3 Å. Where a band edge is made of d levels whose shell isn't full, DD-RSH-CAM's gap can be far too wide: by 1 to 3 eV in the monoxides from MnO to NiO (Liu et al., 2020, J. Phys.: Condens. Matter 32, 015502). In our tests it is 0.7 eV too wide in TiO₂, whose shell is empty, and in LiCoO₂, whose cobalt has no moment, it is 6.5 eV where HSE06 gives 4.2.", "With r²SCAN, VASP also relaxed the states that are stable or nearly so in a larger supercell, of 192 atoms whose images lie 13.5 Å apart, and corrected them likewise. That changed their energies by +0.21 eV at +4, +0.14 eV at +3 and +0.02 eV at +2. DD-RSH-CAM wasn't run in that cell, and its energies at those charges are given the same changes. A still larger cell might move a level by up to as much again, either way.", "As the Fermi level rises through the gap, the defect's charge seems to go from +4 to +3, then +2, then +1, then 0. (+4/+3) lies 3.46 eV above the valence-band top and 2.59 eV below the conduction-band bottom. (+3/+2) lies 5.34 eV above the valence-band top and 0.72 eV below the conduction-band bottom. (+2/+1) isn't settled: at a charge of +1, its electron might trap itself in so polar a crystal, and no distortion that would trap it was calculated. (+1/0) isn't settled: at a charge of +1, its electron might trap itself in so polar a crystal, and no distortion that would trap it was calculated. It isn't known whether the defect can turn negative.", "Counting from the valence-band top, the study from r²SCAN's energies, in HSE06's gap of 4.9 eV, has (+4/+3) at 3.31 eV; (+3/+2) at 3.87 eV; (+2/+1) not settled; (+1/0) not settled. That puts (+4/+3) 1.60 eV and (+3/+2) 1.04 eV below HSE06's conduction-band bottom. Not all of that study's levels are settled.", "At a charge of +4, it has 6 O at 1.92 to 2.11 Å. At a charge of +3, with one unpaired electron and 93% of the atoms' spin on one Ti, it has 6 O at 1.92 to 2.15 Å. At a charge of +2, it has 6 O at 1.99 to 2.37 Å.", "The defect's own relaxation in DD-RSH-CAM gained 0.18 eV at +4, 0.24 eV at +3 and 0.12 eV at +2.", "At a charge of +3 the defect can capture a hole from the valence-band top, which frees 3.46 eV. The atoms then move, by 2.2 amu^½ Å in mass-weighted distance, and give 1.15 eV to phonons, so the emission peaks at 2.31 eV. Of that relaxation, 0.33 eV is the correction for the cell's size, mostly for the ions' polarisation beyond it. The motion and its forces are only those within the cell. By the forces that set off that motion, the phonons' mean energy is 78 meV, and so the Huang–Rhys factor is 15. That makes the band 0.70 eV wide at half its height in the cold, and 0.74 eV at 300 K. The two states' parabolas cross 1.2 eV up, which is the classical barrier to capture without light. Any error in DD-RSH-CAM's gap passes into these energies. Stiff modes rule the phonons' mean energy, so the Huang–Rhys factor is a lower bound. This hybrid's light wasn't checked against measurement."]}, "run_times": {"this_property": ["Our DFT code, r²SCAN DFPT permittivity and Born charges with their ground state (12 atoms, 80 k-points, further k-points of its own for the field's response): 7 s on 16 vCPUs (AMD EPYC).", "Our DFT code, RPA@r²SCAN dielectric matrix at one q-point with its ground state (12 atoms, 6 k-points, 1,169 empty bands, 150 eV screening cutoff): 23 s on 16 vCPUs (AMD EPYC).", "Our DFT code, DD-RSH-CAM single point (12 atoms, 48 k-points): 46 s on 16 vCPUs (AMD EPYC).", "Our DFT code, DD-RSH-CAM's screened stand-in single point with band energies (12 atoms, 48 k-points, bands at 8 k-points): 97 s on 16 vCPUs (AMD EPYC).", "Our DFT code, r²SCAN single point (12 atoms, 80 k-points): 9 s on 4 vCPUs (Intel Xeon 6975P-C).", "Our DFT code, HSE06 single point with band energies (12 atoms, 48 k-points, bands at 8 k-points): 93 s on 16 vCPUs (AMD EPYC).", "Our DFT code, r²SCAN single point with band energies (12 atoms, 160 k-points, bands at 4 k-points): 17 s on 4 vCPUs (Intel Xeon 6975P-C).", "Our DFT code, r²SCAN DFPT Γ-point phonons, permittivity and Born charges with their ground state (12 atoms, 80 k-points, further k-points of its own for the field's response): 1.7 min on 4 vCPUs (Intel Xeon Platinum 8488C).", "pydefect, finite-size charge corrections, 36 runs: 2 to 4 s each on 4 vCPUs, summing to 82 s.", "Its runs, timed or not, include those on the perfect crystal, and the semilocal search for the defect's structures."]}}